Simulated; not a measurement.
{"formula": "LiAu3Sn4", "space_group": "P6_3mc", "property": "orbital make-up of the electronic states", "method": {"name": "r²SCAN, with Löwdin's projections of the states", "program": "our DFT code", "known_error": "In our tests on 61 crystals, our DFT code and VASP agreed within 0.05 eV on a centre and 1 point on a share nine times in ten, but another choice of orbitals often changes a share by 10 to 60% of itself, and typically moves a centre by 0.1 eV, or by 0.3 for an early metal's d and 0.7 for a metal's p."}, "notes": ["Our DFT code projects the states on free atoms' orbitals, made orthogonal by Löwdin's method, and our own script averages over energy, so counts and shares are approximate.", "A shell's centre is the mean energy of the middle 80% of its filled states, over all its element's atoms, and its marks are the means around their 10% and 90% points. Its count includes its share of the bonds, so a formally empty shell has one too.", "Energies are from the Fermi level, and states are counted down to −12 eV, or −17 for Sn 5s and Sn 5p. A shell may have gaps between its marks, so its centre is a mean and needn't be a level. Weight in a distant band can pull a mark far out, and the centre too.", "Densities of states are of both spins, and are converged to about 5%, except beside narrow peaks and in dips. Those at the Fermi level are averaged over about 0.1 eV, so beside a steep edge they take in its tail.", "The rest of the states lies in shells that aren't named, such as most elements' outer s, or in no orbital, as between the atoms. Most metals' empty p shells aren't projected on, so their neighbours' counts and shares take in part of that weight.", "These states are calculated without spin–orbit coupling, which would split Au 5d and Sn 5p."], "values": {"filled_shells": {"Au 5d": {"electrons_per_atom": 9.6, "centre_eV": -5.25, "lower_mark_eV": -6.4, "upper_mark_eV": -3.9}, "Sn 5s": {"electrons_per_atom": 1.6, "centre_eV": -7.15, "lower_mark_eV": -9.9, "upper_mark_eV": -2.0}, "Sn 5p": {"electrons_per_atom": 2.7, "centre_eV": -3.29, "lower_mark_eV": -7.1, "upper_mark_eV": -0.6}}, "states_at_the_fermi_level_per_eV_per_atom": 0.27, "mean_states_per_eV_per_atom_in_ranges_from_the_fermi_level": {"−1.5 to 0 eV": 0.38, "−0.3 to 0 eV": 0.29, "0 to 0.3 eV": 0.26, "0 to 1.5 eV": 0.33}, "shares_at_the_fermi_level_percent": {"Sn 5p": 65, "Sn 5s": 11, "Au 5d": 10, "the rest": 14}, "states_at_the_fermi_level_per_eV_per_atom_of_its_element": {"Au 5d": 0.071, "Sn 5s": 0.061, "Sn 5p": 0.36}}, "structure": {"cell": {"a": 4.521, "c": 20.718}, "sites": [["Li", "2b", "1/3", "2/3", 0], ["Au", "2a", 0, 0, 0.0485], ["Au", "2b", "1/3", "2/3", 0.7283], ["Au", "2b", "1/3", "2/3", 0.8681], ["Sn", "2a", 0, 0, 0.1833], ["Sn", "2a", 0, 0, 0.4176], ["Sn", "2b", "1/3", "2/3", 0.3061], ["Sn", "2b", "1/3", "2/3", 0.5873]], "relaxed_in": "r²SCAN", "starting_structure": "a measured one from the Crystallography Open Database"}, "ground_state": {"method": "r²SCAN", "program": "our DFT code", "energy_above_hull_meV_per_atom": 0, "magnetic_order": "none"}, "notes_on_the_results": {"notes": ["Within 1.5 eV of the Fermi level the density of states, per eV and atom and averaged over about 0.1 eV, is highest (0.48) at +0.90 eV. Within 1.5 eV of the Fermi level it is lowest (0.26) at +0.45 eV."]}, "run_times": {"this_property": ["Our DFT code, r²SCAN single point with density of states (16 atoms, 243 k-points, 1,156-point k-mesh for the density of states): 66 s on 16 vCPUs (AMD EPYC)."]}}